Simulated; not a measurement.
{"formula": "KPb2Cl5", "space_group": "P2_1/c", "property": "relaxed structure and formation energy", "method": {"name": "r²SCAN+rVV10", "program": "dft"}, "notes": ["The values with spin–orbit coupling rest on a further run, with no atom moved. All the others leave it out. In our tests on four compounds of Pb, formation energies lay 0.12 eV per atom below measured enthalpies on average without the coupling, and 0.03 below with it.", "The hull is built from a list of measured and predicted phases of these elements, in the same method. Most of those were relaxed by a learned potential and then loosely by DFT, which in a few left the potential's cell as it was.", "Without spin–orbit coupling, which lowers free atoms of Tl, Pb, Bi and Po, the cohesive energy is too high.", "A label such as Pb1 counts that element's sites, in the structure's order.", "The formation energy is relative to bcc K, fcc Pb and Cl₂ molecules.", "Without spin–orbit coupling, the gap in r²SCAN+rVV10 of a halide of Tl or Pb is typically about 10% too narrow.", "With spin–orbit coupling a gap in r²SCAN+rVV10 is usually too narrow, so it needn't be nearer the real one than the gap without."], "caution": "Some of these results are doubtful; see the notes after them.", "structure": {"cell": {"a": 8.81, "b": 7.871, "c": 12.41, "beta": 89.99}, "sites": [["K", "4e", 0.0088, 0.0514, 0.3302], ["Pb", "4e", 0.2449, 0.5689, 0.4931], ["Pb", "4e", 0.5066, 0.0122, 0.3248], ["Cl", "4e", 0.0423, 0.1787, 0.0843], ["Cl", "4e", 0.2637, 0.689, 0.7223], ["Cl", "4e", 0.2701, 0.1559, 0.8113], ["Cl", "4e", 0.2747, 0.5386, 0.9988], ["Cl", "4e", 0.4571, 0.167, 0.0978]], "relaxed_in": "r²SCAN+rVV10", "before_relaxation": {"source": "a measured one from the Crystallography Open Database", "space_group": "P2_1/c", "cell": {"a": 8.864, "b": 7.932, "c": 12.491, "beta": 90.15}, "sites": [["K", "4e", 0.0151, 0.0429, 0.3295], ["Pb", "4e", 0.2449, 0.5647, 0.4937], ["Pb", "4e", 0.4946, 0.0137, 0.3264], ["Cl", "4e", 0.0413, 0.1918, 0.0715], ["Cl", "4e", 0.2175, 0.6941, 0.7195], ["Cl", "4e", 0.2555, 0.1471, 0.811], ["Cl", "4e", 0.2728, 0.5306, 0.9873], ["Cl", "4e", 0.466, 0.1545, 0.1011]]}}, "values": {"formation_energy_eV_per_atom": -1.688, "energy_above_hull_meV_per_atom": 0, "cohesive_energy_eV_per_atom": 3.4, "band_gap_eV": 4.03, "gap_is_direct": false, "least_direct_gap_eV": 4.16, "density_g_per_cm3": 4.87, "volume_Å3_per_atom": 26.89, "magnetic_order": "none", "formation_energy_with_spin_orbit_eV_per_atom": -1.608, "band_gap_with_spin_orbit_eV": 3.39, "least_direct_gap_with_spin_orbit_eV": 3.47, "dimensions_of_bonding": 3, "is_polar": false, "nearest_neighbours_Å": {"Pb–Cl": 2.84, "K–Cl": 3.15}, "neighbours": {"K": "9 Cl at 3.15 to 3.81 Å", "Pb1": "7 Cl at 2.84 to 3.10 Å", "Pb2": "8 Cl at 2.90 to 3.35 Å", "Cl1": "2 Pb at 2.84 and 2.87 Å and 3 K (1 at 3.15, 1 at 3.23 and 1 at 3.81 Å)", "Cl2": "3 Pb (1 at 2.95, 1 at 3.00 and 1 at 3.16 Å) and 2 K at 3.22 and 3.23 Å", "Cl3": "3 Pb (1 at 2.88, 1 at 2.91 and 1 at 3.35 Å, the nearest two 103° apart) and 2 K at 3.27 and 3.43 Å", "Cl4": "3 Pb (1 at 2.92, 1 at 3.00 and 1 at 3.10 Å) and 2 K at 3.22 and 3.28 Å", "Cl5": "4 Pb at 2.90 to 3.10 Å"}, "lowest_mixture_of_other_formulas": [{"formula": "PbCl2", "space_group": "Pnma", "share_of_atoms": 0.625, "formation_energy_eV_per_atom": -1.464, "structure_is_from": "the Materials Project"}, {"formula": "K3PbCl5", "space_group": "Pnma", "share_of_atoms": 0.375, "formation_energy_eV_per_atom": -2.026, "structure_is_by_analogy": true}], "energy_above_that_mixture_meV_per_atom": -13}, "measured": ["Measured at an unlisted temperature: a = 8.864 Å, b = 7.932 Å, c = 12.491 Å and β = 90.15° (Schlüter et al., Neues Jahrbuch für Mineralogie - Abhandlungen Journal of Mineralogy and Geochemistry, 2005; COD 9015965). The relaxed volume is 2.0% smaller. In the measured cell, the relaxed fractional coordinates put the farthest atom 0.41 Å from its measured place.", "Measured: band gap 4.79 eV (monoclinic).", "Measured: density 4.63 g/cm³ (monoclinic).", "Measured: density 4.629 g/cm³ (monoclinic).", "Measured: volume 27.44 Å³/atom (diffraction)."], "notes_on_the_results": {"notes": ["DFT reaches this structure both by itself and after a learned potential has taken the relaxation's first steps. No distortion of lower symmetry was looked for, except any that an order of spins or orbitals brings, so the crystal may be unstable against one.", "The crystal's relaxation moved far from the starting structure.", "Through its 7 Cl, Pb1 shares edges with 6 Pb, and corners with 2 Pb. Through its 8 Cl, Pb2 shares faces with 2 Pb, edges with 5 Pb, and corners with 2 Pb. That count leaves out K.", "Another structure of this formula, one from the Materials Project in space group Pna2_1, lies 14 meV per atom above the crystal.", "The relaxed crystal is itself among the listed phases, one from the Materials Project, and the Materials Project or the COD lists a sample in its space group.", "No moments survive from a start with parallel spins.", "The band gap is indirect, from Γ to a point near k = (0.06, 0.39, 0.33). The least direct gap lies at a point near k = (0.12, 0.21, 0.14). Here k is in the reciprocal axes of the conventional cell.", "Its band edges weren't searched for again with spin–orbit coupling, so its gap with that may be too wide."], "on_the_method": {"known_error": "On compounds with a large volume per atom in our tests, it missed measured formation enthalpies by 0.06 eV per atom and volumes by 1.7% on average. Its competing phases and elements may have used any of our builds. Put on one zero, their energies agreed within 0.13 meV per atom in nine of ten, but about one magnetic run in fifty ended in another state."}}, "run_times": {"relaxation_and_ground_state": ["The learned potential PET-MAD, first guess at the structure, which DFT may not use (32 atoms): 14 s on 4 vCPUs (AMD EPYC).", "r²SCAN+rVV10 single point, 2 runs (32 atoms, 12 k-points, spin-polarised): 13 to 14 s each on 16 vCPUs (AMD EPYC).", "r²SCAN+rVV10 single point (32 atoms, 8 k-points): 12 s on 4 vCPUs (AMD EPYC).", "r²SCAN+rVV10 relaxation, 4 runs (32 atoms): from 15 s (8 k-points, 5 steps) to 18 s (48 k-points, 2 steps) on 16 vCPUs (AMD EPYC), summing to 66 s.", "r²SCAN+rVV10 single point with band energies, 3 runs (32 atoms, 18 k-points): from 25 s (bands at 45 k-points) to 29 s (bands at 44 k-points) on 16 vCPUs (AMD EPYC), summing to 82 s.", "r²SCAN+rVV10+SOC single point with band energies (32 atoms, 8 k-points, bands at 16 k-points): 32 s on 16 vCPUs (AMD EPYC).", "Together these used 57 vCPU-minutes."]}}